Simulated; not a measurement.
{"formula": "Mg4TeSe2S", "space_group": "P-4m2", "property": "point defect", "of": {"defect": "F on Te's site"}, "method": {"name": "DD-RSH-CAM supercell at one k-point, with the atoms held where r²SCAN+rVV10 left them after a search in PBEsol, and corrected for its size", "program": "VASP 6.6.1, with our DFT code for the band gap and the permittivities, and pydefect 0.10.1 for the correction", "known_error": "Seventeen donors' levels were 0.19 eV from measured ones on average, but the six deeper than 0.1 eV were 0.4 off and the worst 1.7."}, "notes": ["Charges from +1 to −1 were calculated, in a supercell of 48 atoms whose images lie 9.5 Å apart. There, at one mean-value k-point, away from Γ, VASP relaxed 13 defect structures with PBEsol, and then, with r²SCAN+rVV10, the best at each charge that the defect held. A relaxation stops, often at its first step in the second functional, once it is predicted to gain under 4 meV more in the first or 8 meV in the second, and that gain is counted. One that runs out of steps may have up to 50 meV left. The size correction (after Kumagai and Oba) uses a static permittivity of 6.8 to 6.9 by axis.", "Only the nearest neighbours are listed, so longer bonds may be left out.", "The remaining notes are on the crystal's structure and ground state.", "The gap in r²SCAN+rVV10 is typically 20 to 30% too narrow, by our tests."], "values": {"host_band_gap_eV": 3.64, "stable_charges": [1, 0, -1], "transition_levels": [{"charges": "+1/0", "above_valence_band_eV": 2.38, "below_conduction_band_eV": 1.26}, {"charges": "0/-1", "above_valence_band_eV": 2.78, "below_conduction_band_eV": 0.86}]}, "structure": {"cell": {"a": 4.259, "c": 11.794}, "sites": [["Mg", "2g", 0, 0.5, 0.1467], ["Mg", "2g", 0, 0.5, 0.6077], ["Te", "1a", 0, 0, 0], ["Se", "2f", 0.5, 0.5, 0.2702], ["S", "1d", 0, 0, 0.5]], "relaxed_in": "r²SCAN+rVV10", "starting_structure": "a calculated one, made by putting other elements into a structure from the Materials Project or the Crystallography Open Database and relaxing it with the learned potential PET-OMat"}, "ground_state": {"method": "r²SCAN+rVV10", "program": "our DFT code", "energy_above_hull_meV_per_atom": 48, "magnetic_order": "none"}, "notes_on_the_results": {"notes": ["VASP then ran DD-RSH-CAM on three of the defect's structures and on the perfect cell, with the atoms held. Those are the states that were stable in r²SCAN or might become so, and the hybrid hasn't tested any other charge. The valence-band top is the perfect cell's highest level, moved by r²SCAN's step from its k-point to the true top, and the gap of 3.6 eV is DD-RSH-CAM's by our DFT code. These values leave out spin–orbit coupling, which narrows the ground state's gap by 0.05 eV. DD-RSH-CAM's share of exact exchange falls from 100% at short range to 23% at long range, which is the inverse of the crystal's electronic permittivity, and is half way between at 0.4 Å.", "As the Fermi level rises through the gap, the defect's charge goes from +1 to 0, then −1. (+1/0) lies 2.38 eV above the valence-band top and 1.26 eV below the conduction-band bottom. (0/−1) lies 2.78 eV above the valence-band top and 0.86 eV below the conduction-band bottom.", "Counting from the valence-band top, the study from r²SCAN+rVV10's energies, in HSE06's gap of 2.9 eV, has (+1/0) at 1.73 eV; (0/−1) at 2.36 eV. That puts (+1/0) 1.13 eV and (0/−1) 0.50 eV below HSE06's conduction-band bottom.", "At a charge of +1, it has 2 Mg at 1.92 Å, where Te had 4 Mg at 2.74 Å (of which 2 Mg are now 4.04 to 4.08 Å away), and lies 1.1 Å off the site. At a charge of 0, with one unpaired electron and 46% of the atoms' spin on two Mg, it has 2 Mg at 1.91 Å, where Te had 4 Mg at 2.74 Å (of which 2 Mg are now 3.63 Å away), and lies 1.3 Å off the site. At a charge of −1, it has 2 Mg at 1.88 Å, where Te had 4 Mg at 2.74 Å (of which 2 Mg are now 3.59 Å away), and lies 1.6 Å off the site."]}, "run_times": {"this_property": ["Our DFT code, r²SCAN DFPT permittivity and Born charges with their ground state (8 atoms, 100 k-points, further k-points of its own for the field's response): 27 s on 16 vCPUs (AMD EPYC).", "Our DFT code, RPA@r²SCAN dielectric matrix at one q-point with its ground state (8 atoms, 4 k-points, 893 empty bands, 150 eV screening cutoff): 17 s on 16 vCPUs (Intel Xeon).", "Our DFT code, DD-RSH-CAM single point (8 atoms, 50 k-points): 39 s on 16 vCPUs (Intel Xeon).", "Our DFT code, DD-RSH-CAM's screened stand-in single point with band energies (8 atoms, 50 k-points, bands at 3 k-points): 67 s on 16 vCPUs (Intel Xeon).", "Our DFT code, r²SCAN single point, 2 runs (8 atoms): 8 s (50 k-points) and 14 s (196 k-points) on 4 vCPUs (AMD EPYC).", "Our DFT code, r²SCAN single point with band energies, 2 runs (8 atoms, 50 k-points): 8 s (bands at 11 k-points) and 14 s (bands at 41 k-points) on 4 vCPUs (AMD EPYC).", "Our DFT code, HSE06 single point with band energies (8 atoms, 50 k-points, bands at 3 k-points): 52 s on 16 vCPUs (AMD EPYC).", "Our DFT code, r²SCAN single point with band energies (8 atoms, 147 k-points, bands at 4 k-points): 11 s on 4 vCPUs (AMD EPYC).", "Our DFT code, r²SCAN DFPT Γ-point phonons, permittivity and Born charges with their ground state (8 atoms, 100 k-points, further k-points of its own for the field's response): 35 s on 16 vCPUs (AMD EPYC).", "pydefect, finite-size charge corrections, 13 runs: 1 to 3 s each on 4 vCPUs, summing to 35 s.", "Its runs, timed or not, include those on the perfect crystal, and the semilocal search for the defect's structures."]}}